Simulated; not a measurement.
{"formula": "MgFeF4", "space_group": "Cmmm", "property": "refractive index and optical absorption", "method": {"name": "r²SCAN+U by independent particles, moved to HSE06's gap, without excitons, local fields, phonons or spin–orbit coupling", "program": "dft", "known_error": "We have no test on magnets, and in our tests on 54 other crystals with direct gaps over 1.2 eV, it missed the refractive index measured below the gap by 3% on average."}, "notes": ["In a magnet one shift for all transitions is crude, and those within an ion's own shell, which colour many such crystals, are missing.", "The onsets share the error of HSE06's gap. In our tests on 44 magnetic insulators of 3d metals, HSE06 missed the measured gap, mostly an edge of absorption, by 0.7 eV on average, and was usually too wide.", "The remaining notes are on the crystal's structure and ground state.", "In our tests on five chlorides and bromides, the gap in r²SCAN with a U was up to 1.5 eV too narrow. We have tested no fluoride, whose gap may be several eV too narrow.", "r²SCAN+U can choose the wrong magnetic order, or give one to a crystal that really has none."], "caution": "Some of these results are doubtful; see the notes after them.", "values": {"refractive_index_at_long_wavelengths": 1.46, "electronic_permittivity": 2.14, "refractive_index_at_589_nm": 1.47, "refractive_index_at_589_nm_by_polarisation": {"along a": 1.46, "along b": 1.46, "along c": 1.48}, "birefringence_at_long_wavelengths": 0.018, "birefringence_at_589_nm": 0.019, "abbe_number": 82, "onset_of_direct_absorption_at_1_per_μm_eV": 4.95, "onset_above_band_gap_eV": 1.07, "onset_of_direct_absorption_at_10_per_μm_eV": 8.51, "direct_absorption_at_589_nm_per_μm": 0, "efficiency_of_an_ideal_solar_cell_0.5_μm_thick_by_direct_absorption_percent": 0.0}, "structure": {"cell": {"a": 6.608, "b": 6.663, "c": 3.155}, "sites": [["Mg", "2a", 0, 0, 0], ["Fe", "2c", 0.5, 0, 0.5], ["F", "4h", 0.1928, 0, 0.5], ["F", "4i", 0, 0.2935, 0]], "relaxed_in": "r²SCAN+U (U = 2.5 eV on Fe)", "starting_structure": "a calculated one from the Open Quantum Materials Database"}, "ground_state": {"method": "r²SCAN+U", "program": "dft", "energy_above_hull_meV_per_atom": 13, "magnetic_order": "antiferromagnetic", "kind_of_order_is_decided_in_this_method": false}, "notes_on_the_results": {"notes": ["Every transition is moved up by 0.71 eV, which makes the least direct gap 4.06 eV, as in HSE06. The band gap in HSE06 is 3.88 eV, and without phonons nothing is absorbed between the two.", "The transition across r²SCAN+U's least direct gap is forbidden or nearly so: its Kane energy 2|p|²/m is under 0.01 eV. No transition at that point up to 3.0 eV higher has a mean Kane energy of 1 eV.", "Direct absorption that is under 1 per μm, but can still matter in a thick piece, begins at the least direct gap of 4.06 eV.", "Some polarisation reaches 1 per μm at 4.92 eV, but from 5.14 to 6.82 eV none does, and only at 7.00 eV do they all. By axis, it is first reached at 6.83 eV along a, 6.82 eV along b and 4.92 eV along c. In between, the strongest absorption falls back to 0.01 per μm, at 5.70 eV.", "Up to 11 eV, the mean ε₂, smoothed, has a peak of 1.5 at 10.4 eV.", "A weaker band lies below the main absorption, and the onset at 1 per μm may be either's.", "The remaining notes are on the crystal's structure and ground state.", "The magnetic order is undecided, since the lowest states are too close to rank with confidence.", "The gap depends on the order: in r²SCAN+U and on the same k-points, another state, with a net moment of 4.0 μB per formula unit, has a gap that is 0.19 eV narrower."]}, "run_times": {"this_property": ["HSE06 single point with band energies (12 atoms, 32 k-points, bands at 5 k-points, spin-polarised): 24 s on 16 vCPUs (AMD EPYC).", "r²SCAN+U single point with independent-particle optics, 2 runs (12 atoms, 256 k-points, spin-polarised): 22 s (1 k-point for the optics, 29 empty bands) and 3.1 min (43 empty bands) on 16 vCPUs (AMD EPYC).", "Together these used 62 vCPU-minutes."]}}